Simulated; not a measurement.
{"formula": "Eu3Ga2", "space_group": "C2/c", "property": "electric field gradients and quadrupole couplings", "method": {"name": "r²SCAN", "program": "dft", "known_error": "In our tests on 74 crystals, none a known magnet or with a U, 83 quadrupole couplings lay typically 10% from the measured ones, but small ones can be far off, and in four salts with nearly degenerate d orbitals Fe's Mössbauer splittings were mostly 1.6 to 3 times too large."}, "notes": ["The gradients are for atoms at rest. Vzz is the tensor's principal value of largest size. A coupling is the size of eQVzz/h, for the isotope's tabulated quadrupole moment Q (Stone, IAEA, INDC(NDS)-0833, 2021). A site's number counts its element's sites in the structure's order.", "Spin–orbit coupling is left out, which can move the gradients at and beside Eu. In our tests it moved some heavy elements' by next to nothing, and Bi's in Bi₂Se₃ by over half.", "We haven't compared a gradient at Eu with measurement, so the known error doesn't cover it.", "The remaining notes are on the crystal's structure and ground state.", "r²SCAN puts Eu's filled 4f levels too high, which narrows the gap of a compound of divalent Eu or closes it, and its volume can be 5% too small.", "r²SCAN can choose the wrong magnetic order in a metal."], "caution": "The crystal's structure or ground state is in some doubt; see the notes after the results.", "values": {"sites": {"Eu1": {"Vzz_1e21_V_per_m2": -11.8, "asymmetry": 0.29, "isotope": "151Eu", "quadrupole_coupling_size_MHz": 258, "highest_NQR_line_MHz": 76.0}, "Eu2": {"Vzz_1e21_V_per_m2": 8.67, "asymmetry": 0.7, "isotope": "151Eu", "quadrupole_coupling_size_MHz": 189, "highest_NQR_line_MHz": 52.7}, "Ga": {"Vzz_1e21_V_per_m2": -3.45, "asymmetry": 0.63, "isotope": "69Ga", "quadrupole_coupling_size_MHz": 14.3, "highest_NQR_line_MHz": 7.59}}}, "structure": {"cell": {"a": 8.487, "b": 8.438, "c": 8.414, "beta": 109.12}, "sites": [["Eu", "4e", 0, 0.1713, 0.25], ["Eu", "8f", 0.1981, 0.4619, 0.9656], ["Ga", "8f", 0.0944, 0.2062, 0.6607]], "relaxed_in": "r²SCAN", "starting_structure": "a measured one from the Crystallography Open Database"}, "ground_state": {"method": "r²SCAN", "program": "dft", "energy_above_hull_meV_per_atom": 0, "magnetic_order": "antiferromagnetic"}, "notes_on_the_results": {"notes": ["By Löwdin's projections, Ga's p orbital along the axis of Vzz holds 0.77 electrons, and the two across it 0.77 each on average. These counts move charge from anions to cations, so they compare only between sites with like neighbours, and to about 0.03 electron. In our tests an imbalance of under 0.2 electron followed the gradient poorly.", "At Eu1 and Eu2, a coarser mesh of k-points may change the gradient by up to a quarter, or by 0.04 × 10²¹ V/m² where it is small.", "The gradients are those of the magnetic state, whose order, uneven filling of the orbitals or slight distortion can give a site a gradient or an asymmetry that the structure's symmetry forbids. Where it makes a site's atoms differ, the largest is given. Vzz runs from −3.45 to −2.98 at Ga. An NQR line leaves out the hyperfine field of that order, which would split it.", "The remaining notes are on the crystal's structure and ground state.", "Its volume ends 6% smaller than in the measured structure from which it began, which is beyond the usual error.", "Learned potentials relaxed some other structures of this formula and put them higher, and DFT didn't calculate them, so one may still be lower.", "In its magnetic order, a distortion strains the crystal by up to 0.5% and shifts atoms by up to 0.02 Å, which is averaged out in the structure that is given."]}, "run_times": {"this_property": ["r²SCAN single point with electric field gradients (20 atoms, 378 k-points, spin-polarised): 3.0 min on 32 vCPUs (AMD EPYC).", "r²SCAN single point with electric field gradients (20 atoms, 168 k-points, spin-polarised): 2.1 min on 16 vCPUs (AMD EPYC).", "r²SCAN single point (20 atoms, 144 k-points, spin-polarised): 2.4 min on 16 vCPUs (AMD EPYC).", "Together these used 2.8 vCPU-hours."]}}